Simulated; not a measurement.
{"formula": "Ni2FeGa", "space_group": "I4/mmm", "property": "magnetic moments under pressure", "method": {"name": "r²SCAN, from cells of slightly less and more volume with the shape and atoms relaxed, at 0 K", "program": "dft", "known_error": "In our tests of r²SCAN on three strongly magnetic metals, the net moment's fall with pressure was within 12% of the measured one in two of them, but three times too small in YFe₂, and in 29 crystals whose d ln m/d ln V was 1 or more, another meta-GGA found no magnetic order in half, and typically differed by a factor of two in the rest."}, "notes": ["The remaining notes are on the crystal's structure and ground state.", "r²SCAN puts the magnetic metals Cr, Fe and Co too low in energy beside many of their compounds, so one that has been made can seem unstable, most of all where that element is among its competing phases.", "r²SCAN can give a metal moments that are too large, or that the real one lacks, and can choose the wrong order."], "caution": "Some of these results are doubtful; see the notes after them.", "values": {"log_moment_slope_with_log_volume": 1.03, "hydrostatic_bulk_modulus_GPa": 178}, "structure": {"cell": {"a": 3.804, "c": 6.445}, "sites": [["Ni", "4d", 0, 0.5, 0.25], ["Fe", "2a", 0, 0, 0], ["Ga", "2b", 0, 0, 0.5]], "relaxed_in": "r²SCAN", "starting_structure": "a calculated one from the Alexandria database"}, "ground_state": {"method": "r²SCAN", "program": "dft", "energy_above_hull_meV_per_atom": 24, "magnetic_order": "ferromagnetic"}, "notes_on_the_results": {"notes": ["With 2% less and more volume (steps of 0.02 in ln V), and the shape and atoms relaxed, in the same magnetic order, the pressure changes by +3.72 and −3.40 GPa, which is a bulk modulus of 178 GPa. Each 1% of volume changes a by 0.23% and c by 0.54%.", "The integral of the spin density's size, which is 1.16 μB per atom, changes by −2.16% when squeezed and by +1.96% when stretched, so d ln m/d ln V is 1.03. The net moment changes by −0.093 and +0.082 μB per formula unit.", "Its elastic constants didn't settle whether the structure is mechanically stable, and these results are for it with its symmetry kept."]}, "run_times": {"this_property": ["r²SCAN relaxation in a fixed cell, 7 runs (4 atoms, 4,800 k-points, spin-polarised, 1 step): 10 to 28 s each on 16 vCPUs, summing to 1.9 min."]}}